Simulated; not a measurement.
{"formula": "La(SO4)Cl", "space_group": "P2_1/c", "property": "band gap", "method": {"name": "HSE06, without phonons or spin–orbit coupling, but for the values that name the coupling", "program": "dft"}, "structure": {"cell": {"a": 6.779, "b": 8.196, "c": 8.654, "beta": 114.05}, "sites": [["La", "4e", 0.1185, 0.1939, 0.2284], ["S", "4e", 0.2763, 0.5823, 0.0647], ["Cl", "4e", 0.231, 0.0348, 0.9709], ["O", "4e", 0.1312, 0.6826, 0.1156], ["O", "4e", 0.1763, 0.5854, 0.8739], ["O", "4e", 0.2841, 0.089, 0.6175], ["O", "4e", 0.4921, 0.6529, 0.1274]], "relaxed_in": "r²SCAN", "starting_structure": "a calculated one from the Materials Project"}, "values": {"band_gap_eV": 6.5, "gap_type": "direct", "valence_top_at": "Γ", "conduction_bottom_at": "Γ", "least_direct_gap_eV": 6.5, "band_gap_with_spin_orbit_eV": 6.43}, "ground_state": {"method": "r²SCAN", "program": "dft", "energy_above_hull_meV_per_atom": 0, "band_gap_eV": 4.86, "magnetic_order": "none"}, "notes_on_the_results": {"notes": ["The gap with spin–orbit coupling is HSE06's, less the 0.07 eV that the coupling takes from the gap in r²SCAN on this structure."], "on_the_method": {"known_error": "In our tests on 19 crystals other than halides to which it gave over 6 eV, HSE06 missed the measured gap, mostly an edge of absorption, by 0.65 eV on average, and was usually too narrow."}}, "run_times": {"this_property": ["HSE06 single point with band energies (28 atoms, 20 k-points, bands at 9 k-points): 49 s on 16 vCPUs (AMD EPYC).", "r²SCAN+SOC single point with band energies (28 atoms, 24 k-points, with a search for the band edges over many further k-points): 30 s on 16 vCPUs (AMD EPYC).", "Together these used 21 vCPU-minutes.", "Of these, the runs added for a study of the band edges with spin–orbit coupling (methods run: r²SCAN+SOC) used 8.0 vCPU-minutes.", "A calculation may also rest on runs that weren't added for it."]}}